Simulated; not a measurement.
{"series": "HF splitting across Ga–O in amorphous films", "what_changes": "the film", "about": "These values are gathered from the members' own records, and the series may have further members that aren't given here. A pair of members is compared in the methods that have both. The methods disagree on it if two put it in opposite orders, each by more than any stated margin, and it's otherwise too close to tell if one is within that margin. Signs are counted likewise. A percentage is null where the mean size is within the margin. Agreement between methods doesn't show that they're right.", "quantities": [{"quantity": "the lowest energy of reaction, in eV", "methods_and_checks": ["Plane-wave PAW DFT in VASP 6.6.1, at Γ, in periodic amorphous cells with no surface, which a learned potential quenched or annealed and DFT relaxed. The learned potential PET-MAD searched the bonds, and r²SCAN+rVV10 repeated a few. The other methods are single points at its structures. A molecule H–Y splits across a bond M–X, to give M–Y and X–H. It reacts, with no second one to help it, and energies have no zero-point term. A top is a path's highest saddle, and its barrier counts from the lowest minimum found before it, inside the film. A lowest value is among the few bonds that DFT repeated, and a typical one is a mean over about three near the potential's median. Energies over the free gas include the strain of making room in a cell of fixed volume, which a surface would spare, and which can outweigh the bonds' own energies in a dense film or for a large molecule. At a metal, Y usually ends among several cations, of which M is only one and needn't be the nearest, so a film's different bonds can give much the same products. In a silicate X may have no second Si, so that the reaction there cuts no bridge between two Si. These reactions missed our thin check against measurements: the lowest energies of reaction were about 1.1 eV (530%) too low, the measured ones lay between our lowest and typical ones, and one of three orders was wrong. In small molecules all four functionals put such tops about 0.2 eV (15%) under CCSD(T)'s, so their agreement doesn't bound the error. A typical value is also unsure by about 0.2 eV (11 to 27%), from the choice of bonds. In films with a metal, a harder search moved values by up to 0.4 eV (about half their size), and a large molecule's typical ones by far more."], "members": [{"member": "amorphous Ga₂O₃", "note": "M and X stay bonded.", "r²SCAN+rVV10": -1.88, "r²SCAN": -1.67, "rev-vdW-DF2": -1.54, "PBE0-D3(BJ)": -1.62}, {"member": "amorphous InGaZnO₄", "note": "M and X stay bonded.", "r²SCAN+rVV10": -1.5, "r²SCAN": -1.29, "rev-vdW-DF2": -1.05, "PBE0-D3(BJ)": -1.34}], "agreement": {"margin": 0.1, "all methods": {"on_each_member's_sign": {"agree": 2, "disagree": 0}, "on_each_pair's_order": {"agree": 1, "disagree": 0}}, "r²SCAN against r²SCAN+rVV10": {"on_each_member's_sign": {"agree": 2, "disagree": 0}, "on_each_pair's_order": {"agree": 1, "disagree": 0}, "mean_difference": 0.21, "mean_absolute_difference_as_percent_of_the_mean_size": 12.4, "mean_absolute_difference_in_changes_between_members_as_percent_of_their_mean_size": 0.0}, "rev-vdW-DF2 against r²SCAN+rVV10": {"on_each_member's_sign": {"agree": 2, "disagree": 0}, "on_each_pair's_order": {"agree": 1, "disagree": 0}, "mean_difference": 0.395, "mean_absolute_difference_as_percent_of_the_mean_size": 23.4, "mean_absolute_difference_in_changes_between_members_as_percent_of_their_mean_size": 28.9}, "PBE0-D3(BJ) against r²SCAN+rVV10": {"on_each_member's_sign": {"agree": 2, "disagree": 0}, "on_each_pair's_order": {"agree": 1, "disagree": 0}, "mean_difference": 0.21, "mean_absolute_difference_as_percent_of_the_mean_size": 12.4, "mean_absolute_difference_in_changes_between_members_as_percent_of_their_mean_size": 26.3}}}, {"quantity": "a typical energy of reaction, in eV", "methods_and_checks": ["Plane-wave PAW DFT in VASP 6.6.1, at Γ, in periodic amorphous cells with no surface, which a learned potential quenched or annealed and DFT relaxed. The learned potential PET-MAD searched the bonds, and r²SCAN+rVV10 repeated a few. The other methods are single points at its structures. A molecule H–Y splits across a bond M–X, to give M–Y and X–H. It reacts, with no second one to help it, and energies have no zero-point term. A top is a path's highest saddle, and its barrier counts from the lowest minimum found before it, inside the film. A lowest value is among the few bonds that DFT repeated, and a typical one is a mean over about three near the potential's median. Energies over the free gas include the strain of making room in a cell of fixed volume, which a surface would spare, and which can outweigh the bonds' own energies in a dense film or for a large molecule. At a metal, Y usually ends among several cations, of which M is only one and needn't be the nearest, so a film's different bonds can give much the same products. In a silicate X may have no second Si, so that the reaction there cuts no bridge between two Si. These reactions missed our thin check against measurements: the lowest energies of reaction were about 1.1 eV (530%) too low, the measured ones lay between our lowest and typical ones, and one of three orders was wrong. In small molecules all four functionals put such tops about 0.2 eV (15%) under CCSD(T)'s, so their agreement doesn't bound the error. A typical value is also unsure by about 0.2 eV (11 to 27%), from the choice of bonds. In films with a metal, a harder search moved values by up to 0.4 eV (about half their size), and a large molecule's typical ones by far more."], "members": [{"member": "amorphous Ga₂O₃", "note": "It's over 3 bonds. The potential found a path of this reaction's own at only 10 of 24 random bonds. M and X stay bonded at 2 of them. A doubt at one of them: With the gas taken from the path's start, the film relaxes to a form 0.42 eV over its first, so energies over the bare film may be too high by as much.", "r²SCAN+rVV10": -0.47, "r²SCAN": -0.25, "rev-vdW-DF2": -0.17, "PBE0-D3(BJ)": -0.21}, {"member": "amorphous InGaZnO₄", "note": "It's over 3 bonds. The potential found a path of this reaction's own at only 8 of 24 random bonds. M and X stay bonded at 3 of them. A doubt at one of them: With the gas taken from the path's start, the film relaxes to a form 0.11 eV over its first, so energies over the bare film may be too high by as much.", "r²SCAN+rVV10": -0.48, "r²SCAN": -0.26, "rev-vdW-DF2": -0.06, "PBE0-D3(BJ)": -0.21}], "agreement": {"margin": 0.1, "all methods": {"on_each_member's_sign": {"agree": 1, "disagree": 0, "too_close_to_tell": 1}, "on_each_pair's_order": {"agree": 0, "disagree": 0, "too_close_to_tell": 1}}, "r²SCAN against r²SCAN+rVV10": {"on_each_member's_sign": {"agree": 2, "disagree": 0}, "on_each_pair's_order": {"agree": 0, "disagree": 0, "too_close_to_tell": 1}, "mean_difference": 0.22, "mean_absolute_difference_as_percent_of_the_mean_size": 46.3, "mean_absolute_difference_in_changes_between_members_as_percent_of_their_mean_size": null}, "rev-vdW-DF2 against r²SCAN+rVV10": {"on_each_member's_sign": {"agree": 1, "disagree": 0, "too_close_to_tell": 1}, "on_each_pair's_order": {"agree": 0, "disagree": 0, "too_close_to_tell": 1}, "mean_difference": 0.36, "mean_absolute_difference_as_percent_of_the_mean_size": 75.8, "mean_absolute_difference_in_changes_between_members_as_percent_of_their_mean_size": null}, "PBE0-D3(BJ) against r²SCAN+rVV10": {"on_each_member's_sign": {"agree": 2, "disagree": 0}, "on_each_pair's_order": {"agree": 0, "disagree": 0, "too_close_to_tell": 1}, "mean_difference": 0.265, "mean_absolute_difference_as_percent_of_the_mean_size": 55.8, "mean_absolute_difference_in_changes_between_members_as_percent_of_their_mean_size": null}}}]}